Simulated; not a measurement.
{"formula": "Ba3MoO6", "space_group": "P2_1/c", "property": "lattice thermal conductivity", "of": {"temperature_K": 300}, "method": {"name": "harmonic phonons by finite displacements in r²SCAN", "program": "Our DFT code for the forces and phonopy 4.13 for the interpolation, with our own scripts for the force constants and sums", "known_error": "In our tests of r²SCAN, 11 of 136 crystals with a measured structure had an imaginary mode, and in 7 crystals whose lowest mode was at 20i to 73i cm⁻¹, VASP's lay within 9 cm⁻¹ of it."}, "notes": ["Wavevectors q are in the reciprocal axes of the conventional cell.", "The remaining notes are on the crystal's structure and ground state.", "The gap in r²SCAN is typically 20 to 30% too narrow, by our tests."], "caution": "Some of these results are doubtful; see the notes after them.", "values": {"conductivity_W_per_m_K": null}, "structure": {"cell": {"a": 6.138, "b": 6.291, "c": 10.621, "beta": 124.56}, "sites": [["Ba", "2a", 0, 0, 0], ["Ba", "4e", 0.259, 0.0399, 0.7477], ["Mo", "2d", 0.5, 0, 0.5], ["O", "4e", 0.2007, 0.0384, 0.2911], ["O", "4e", 0.2896, 0.6749, 0.0413], ["O", "4e", 0.3901, 0.251, 0.0583]], "relaxed_in": "r²SCAN", "starting_structure": "a calculated one from the Alexandria database"}, "ground_state": {"method": "r²SCAN", "program": "our DFT code", "energy_above_hull_meV_per_atom": 23, "magnetic_order": "none"}, "notes_on_the_results": {"notes": ["No conductivity was calculated, since the Boltzmann equation needs every phonon to be real.", "There are imaginary modes at 2 of the 8 wavevectors that were calculated. The lowest calculated mode is 37i cm⁻¹ at q = (1/2, 0, 0). It has 69% of its kinetic energy on Ba and 31% on O. O moves furthest. So the crystal would distort at 0 K, unless zero-point motion prevents it. Heat can make such a structure stable, which harmonic phonons can't show."]}, "run_times": {"this_property": ["Our DFT code, r²SCAN single point (20 atoms, 64 k-points): 34 s on 4 vCPUs (AMD EPYC).", "Our DFT code, r²SCAN single point, 145 runs: from 10 s (20 atoms, 64 k-points) to 38 s (40 atoms, 32 k-points) on 16 vCPUs (AMD EPYC), summing to 57 min.", "Our DFT code, r²SCAN DFPT permittivity and Born charges with their ground state (20 atoms, 48 k-points, further k-points of its own for the field's response): 84 s on 4 vCPUs (Intel Xeon Platinum 8375C).", "phonopy, phonon spectrum and thermal properties from given force constants (20 atoms): 15 s on 4 vCPUs (Intel Xeon).", "phonopy, phonon density of states from given force constants (20 atoms): 5 s on 4 vCPUs (Intel Xeon).", "Together these used 15 vCPU-hours."]}}